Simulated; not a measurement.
{"formula": "ZnGa", "space_group": "C2/m", "property": "electric field gradients and quadrupole couplings", "method": {"name": "r²SCAN", "program": "dft", "known_error": "In our tests on 74 crystals, 83 quadrupole couplings of various elements lay typically 10% from the measured ones, and within 25% four times in five, though small ones can be far off."}, "notes": ["The gradients are for atoms at rest. Vzz is the tensor's principal value of largest size. A coupling is the size of eQVzz/h, for the isotope's tabulated quadrupole moment Q (Stone, IAEA, INDC(NDS)-0833, 2021). A site's number counts its element's sites in the structure's order."], "caution": "Some of these results are doubtful; see the notes after them.", "values": {"sites": {"Zn1": {"Vzz_1e21_V_per_m2": -1.22, "asymmetry": 0.63, "isotope": "67Zn", "quadrupole_coupling_size_MHz": 3.59, "highest_NQR_line_MHz": 1.01}, "Zn2": {"Vzz_1e21_V_per_m2": -2.21, "asymmetry": 0.08, "isotope": "67Zn", "quadrupole_coupling_size_MHz": 6.52, "highest_NQR_line_MHz": 1.95}, "Ga1": {"Vzz_1e21_V_per_m2": -3.48, "asymmetry": 0.07, "Vzz_axis": "at 13° to its shortest bond (to Zn)", "isotope": "69Ga", "quadrupole_coupling_size_MHz": 14.4, "highest_NQR_line_MHz": 7.2}, "Ga2": {"Vzz_1e21_V_per_m2": -2.97, "asymmetry": 0.38, "Vzz_axis": "at 25° to its shortest bond (to Ga)", "isotope": "69Ga", "quadrupole_coupling_size_MHz": 12.3, "highest_NQR_line_MHz": 6.28}}}, "structure": {"cell": {"a": 10.136, "b": 2.838, "c": 9.093, "beta": 92.7}, "sites": [["Zn", "4i", 0.1062, 0, 0.1279], ["Zn", "4i", 0.2747, 0, 0.3813], ["Ga", "4i", 0.369, 0, 0.1195], ["Ga", "4i", 0.4558, 0, 0.632]], "relaxed_in": "r²SCAN", "starting_structure": "a calculated one from the Alexandria database"}, "ground_state": {"method": "r²SCAN", "program": "dft", "energy_above_hull_meV_per_atom": 67, "magnetic_order": "none"}, "notes_on_the_results": {"notes": ["By Löwdin's projections, Ga1's p orbital along the axis of Vzz holds 1.01 electrons, and the two across it 0.77 each on average; Ga2's p orbital along the axis of Vzz holds 0.96 electrons, and the two across it 0.81 each on average. These counts move charge from anions to cations, so they compare only between sites with like neighbours, and to about 0.03 electron. In our tests such counts followed large changes of a gradient, but not always those of about 10%.", "At Zn1 and Zn2, a coarser mesh of k-points may change the gradient by up to a quarter, or by 0.04 × 10²¹ V/m² where it is small.", "The remaining notes are on the crystal's structure and ground state.", "The crystal's relaxation moved far from the starting structure.", "The crystal's relaxation began in space group P-1 with 8 atoms in the primitive cell, and ended within 0.03 Å of the higher symmetry of space group C2/m.", "Another structure of this formula, one from Alexandria in space group Cmcm, lies 16 meV per atom below the crystal."]}, "run_times": {"this_property": ["r²SCAN single point with electric field gradients, 2 runs (8 atoms): 29 s (1,440 k-points) and 32 s (3,120 k-points) on 16 vCPUs.", "r²SCAN single point (8 atoms, 800 k-points): 24 s on 16 vCPUs (Intel Xeon).", "Together these used 23 vCPU-minutes."]}}